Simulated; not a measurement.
{"property": "hyperfine couplings of a paramagnetic defect, as ESR and ENDOR would see them", "host": "4H-SiC", "formula": "SiC", "defect": "an interstitial F next to an interstitial O", "symbol": "F_i–O_i", "charge": 0, "spin_S": "1/2", "method": "Every coupling is calculated by DFT, and not measured, in the plane-wave PAW program VASP 6.6.1 (a patched build), with the tensors as in Szász, Hornos, Marsman and Gali (Phys. Rev. B 88, 075202). Each is under its method's name: the screened hybrid HSE06; DD-PBE0, an unscreened hybrid with a share of 1/ε∞ = 0.151 of exact exchange (with ε∞ from r²SCAN in our DFT code); the meta-GGA r²SCAN; or the GGA PBEsol. With less exact exchange a trapped carrier tends to spread further. The cell has 160 sites, on r²SCAN's lattice from our DFT code, with the Γ point alone, a cutoff of 400 eV and the PAW files C, F, O and Si_GW. The starting structure and the spin came from an earlier search over sites, shapes and spins, in r²SCAN and HSE06 in our DFT code. HSE06 relaxed it at that spin, aiming at forces under 0.05 eV/Å. Each method was then made self-consistent at that one structure and spin, from HSE06's orbitals. To show the one k-point's error, which is probably smaller in the hybrids, PBEsol was also run on a 2×2×2 Monkhorst–Pack mesh. The contact term includes VASP's perturbative term for the core's polarisation at C, F and O, which VASP finds with a GGA's potential in every method. It leaves out the frozen core's polarisation at Si. The calculation is scalar-relativistic, with no spin–orbit coupling, and so has no g shift and no orbital term. It has no vibrations either. Nuclear spins, moments and abundances are from EasySpin's table, after Stone (IAEA INDC(NDS)-0658 and 0650).", "lab_check": "For nuclei other than transition-metal guests' own, the method passed its check against 73 measured couplings of 45 centres: HSE06's median error in a coupling's size was 7%, with 65 within 30%. DD-PBE0's was 7%, r²SCAN's 10% and PBEsol's 19%. HSE06's median error in 16 measured quadrupole couplings' sizes was 8%, and 58 of 71 centres had the point group of their source's model. Signs weren't checked, and many of the measured values were read from abstracts or from others' tables. Another 8 measured centres have no finished calculation.", "known_error": "In tests in HSE06 on a few centres, the largest coupling of the atom with the most spin changed by up to 7% in a cell twice as large (5 centres, in SiC, AlN, Si₃N₄ and HfO₂), by up to 3% with a higher cutoff and finer grids (9 centres), and by under 1% when relaxed further (10). In the first two of those tests, weaker couplings changed by up to 11% and 6%. All of those were at the Γ point. For five more centres in smaller cells of InGaZnO₄, In₂O₃ and ZnO, three of them at a mean-value point, the higher cutoff and finer grids changed none by over 4%. In narrower gaps the spin reaches further, and the errors are larger: for Se⁺ in Si, in PBEsol, 512 sites on a mesh changed the nearest Si's coupling by about 20%, and a weaker one by over a factor of two. Each PAW file was tested on a few small radicals or free ions, against all-electron X2C in PySCF in the same functional, with the coupling's operator by our own code. Each isotope below has VASP's error in a for the worst test with s-like spin, and for the worst with pure p or d spin, whose a comes from polarisation alone, where there was such a test. Those errors are percentages of the all-electron HSE06 value, and a positive one lies on the side away from zero. With p or d spin, much of r²SCAN's and PBEsol's difference from HSE06 in a is this error in the core's treatment, so b and the atoms' spins compare the functionals more fairly. The field gradients weren't tested in that way. Quadrupole couplings of B, Zn, Ga, Ge and In may be somewhat off. Searching 61 defects again, with three times the random moves, found a lower state at 7 of their 183 stable charges (4%).", "definitions": "Couplings are for H = S·A·I, with the state's whole spin S, and include the sign of the isotope's magnetic moment. The isotropic part a is the contact term. The axial part b is half of the dipolar principal value of largest size, so an axial tensor has a + 2b along its axis and a − b across it. At g = 2, 28.0 MHz splits a line by 1 mT. Vzz is the electric field gradient's principal value of largest size, and η is |Vxx − Vyy|/|Vzz|. In the methods other than HSE06, b and Vzz are from the principal values whose axes lie nearest to HSE06's. An atom's spin is the net spin, in electrons, of all the space that is nearer to it than to any other atom, so a vacancy's is shared among its neighbours. The parts by angular momentum are those within its PAW sphere, which misses much of a diffuse orbital and can take in some of a neighbour's. Places are in Å from the defect's middle. They and the axes are in the Cartesian frame of the primitive cell below. A small v is a vacancy.", "notes": ["In the search this charge was never the lowest, at any Fermi level in the gap, so it would be seen only out of equilibrium, as after light or irradiation."], "structure_in_HSE06": {"in_words": "One O lies 0.84 Å from a 4-fold site of C, with 1 C at 1.40 Å and 2 Si at 1.75 to 1.76 Å. One F lies between the sites, with 3 Si at 1.80 to 2.07 Å, 3 C at 2.09 to 2.30 Å and 1 O at 2.20 Å. Those two atoms are 2.20 Å apart. Of the host's other atoms, these have drawn apart: Si–C from 1.90 to 2.72 Å.", "atoms_as_element_x_y_z_spin": ["O 0.00 1.06 0.30 0.06", "F 0.00 -1.06 -0.30 0.04", "C 0.00 0.18 1.38 0.62", "Si 0.00 0.41 -1.33 0.02", "Si 0.00 2.40 1.45 0.02", "Si 1.53 -2.21 -1.06 0.00", "Si -1.54 -2.22 -1.06 0.00", "C -1.62 -0.44 -1.82 0.00", "C 1.61 -0.44 -1.82 0.00", "C 1.60 -2.32 0.87 0.02", "C -1.61 -2.33 0.87 0.02", "C 0.00 2.24 -1.80 0.01", "C 0.00 -3.15 -1.71 0.00", "Si -1.66 -0.61 1.61 0.01", "Si 1.65 -0.60 1.62 0.01"]}, "spin_on_all_atoms_by_element": {"HSE06": {"C": 0.8, "F": 0.04, "O": 0.06, "Si": 0.1}, "DD-PBE0": {"C": 0.8, "F": 0.04, "O": 0.06, "Si": 0.11}, "r²SCAN": {"C": 0.81, "F": 0.04, "O": 0.06, "Si": 0.09}, "PBEsol": {"C": 0.77, "F": 0.04, "O": 0.06, "Si": 0.13}, "PBEsol on the mesh": {"C": 0.77, "F": 0.04, "O": 0.06, "Si": 0.13}}, "isotopes": {"¹⁹F": {"I": "1/2", "γ/2π_MHz/T": 40.078, "natural_abundance_percent": 100.0, "tests_on_radicals": {"with s-like spin": {"all_electron_a_in_HSE06_MHz": 999, "VASP's_error_percent": {"HSE06": -1, "r²SCAN": 7, "PBEsol": 0}}, "with pure p spin": {"all_electron_a_in_HSE06_MHz": 153, "VASP's_error_percent": {"HSE06": 32, "r²SCAN": 205, "PBEsol": 59}}, "VASP's_error_in_b_in_HSE06_percent": 1}}, "¹⁷O": {"I": "5/2", "γ/2π_MHz/T": -5.774, "Q_barn": -0.0256, "natural_abundance_percent": 0.038, "tests_on_radicals": {"with s-like spin": {"all_electron_a_in_HSE06_MHz": -275, "VASP's_error_percent": {"HSE06": 3, "r²SCAN": 15, "PBEsol": 6}}, "with pure p spin": {"all_electron_a_in_HSE06_MHz": -58.8, "VASP's_error_percent": {"HSE06": 5, "r²SCAN": 69, "PBEsol": 19}}, "VASP's_error_in_b_in_HSE06_percent": 2}}, "¹³C": {"I": "1/2", "γ/2π_MHz/T": 10.708, "natural_abundance_percent": 1.07, "tests_on_radicals": {"with s-like spin": {"all_electron_a_in_HSE06_MHz": 288, "VASP's_error_percent": {"HSE06": 1, "r²SCAN": 9, "PBEsol": 5}}, "with pure p spin": {"all_electron_a_in_HSE06_MHz": 83.2, "VASP's_error_percent": {"HSE06": 5, "r²SCAN": 40, "PBEsol": 19}}, "VASP's_error_in_b_in_HSE06_percent": 3}}, "²⁹Si": {"I": "1/2", "γ/2π_MHz/T": -8.465, "natural_abundance_percent": 4.6832, "tests_on_radicals": {"with s-like spin": {"all_electron_a_in_HSE06_MHz": -416, "VASP's_error_percent": {"HSE06": 1, "r²SCAN": -5, "PBEsol": 2}}, "with pure p spin": {"all_electron_a_in_HSE06_MHz": -145, "VASP's_error_percent": {"HSE06": 3, "r²SCAN": -15, "PBEsol": 8}}, "VASP's_error_in_b_in_HSE06_percent": -1}}}, "about_the_shells": "No symmetry was imposed on the runs. The approximate point group has those of the crystal's operations that keep the nearby atoms within 0.07 Å (0.2 Å in a flexible network, if its bonds match), and the main spins and their couplings within 15%, in HSE06 or on a mesh if one was run. Spins and tensors are averaged over it, since the supercell and its k-point often have less symmetry than the defect. Where they split like nuclei by more than that, the group found is too low. A shell is the nuclei of one element that lie about as far from the defect's middle and whose principal values match within about 5% of the largest, by symmetry or by chance. Its values are their mean, and its place, neighbours and axis are those of one of them. Only the defect's own atoms, those with the most spin and the most strongly coupled are given, and none that lies nearly as close to the defect's image in the next cell. The values are for one frozen structure, whose spin can be gathered on fewer atoms than ESR finds. A real centre that hops or tunnels between like distortions shows their average, and one on another of the host's sites may differ.", "approximate_point_group": "Cs", "shells": [{"nucleus": "¹⁹F", "count": 1, "role": "the defect's own", "place_Å": "0.00 -1.06 -0.30", "from_the_nearest_atom_with_the_most_spin_Å": 2.09, "neighbours": "2 Si at 1.80 to 2.06 Å", "spin_on_each_atom": {"HSE06": 0.039, "DD-PBE0": 0.04, "r²SCAN": 0.04, "PBEsol": 0.041, "PBEsol on the mesh": 0.041}, "spin_in_its_sphere_in_HSE06": {"s": 0.002, "p": 0.027}, "isotropic_a_MHz": {"HSE06": 178, "DD-PBE0": 164, "r²SCAN": 194, "PBEsol": 133, "PBEsol on the mesh": 121}, "core's_part_of_a_in_HSE06_MHz": -41.8, "axial_b_MHz": {"HSE06": 65.9, "DD-PBE0": 66.8, "r²SCAN": 67.1, "PBEsol": 66.6, "PBEsol on the mesh": 67.6}, "principal_values_in_HSE06_MHz": [310, 114, 110], "axis_of_b_in_HSE06": "0.00 0.24 0.97"}, {"nucleus": "¹⁷O", "count": 1, "role": "the defect's own", "place_Å": "0.00 1.06 0.30", "from_the_nearest_atom_with_the_most_spin_Å": 1.4, "neighbours": "1 C at 1.40 Å and 2 Si at 1.75 to 1.76 Å", "spin_on_each_atom": {"HSE06": 0.058, "DD-PBE0": 0.058, "r²SCAN": 0.059, "PBEsol": 0.057, "PBEsol on the mesh": 0.059}, "spin_in_its_sphere_in_HSE06": {"s": 0.003, "p": 0.034}, "isotropic_a_MHz": {"HSE06": -30.3, "DD-PBE0": -29.4, "r²SCAN": -38.4, "PBEsol": -26.3, "PBEsol on the mesh": -30.0}, "core's_part_of_a_in_HSE06_MHz": 5.98, "axial_b_MHz": {"HSE06": -10.3, "DD-PBE0": -10.1, "r²SCAN": -10.0, "PBEsol": -9.51, "PBEsol on the mesh": -9.79}, "principal_values_in_HSE06_MHz": [-50.9, -20.7, -19.3], "axis_of_b_in_HSE06": "0.00 0.51 0.86", "quadrupole_coupling_eQVzz/h_MHz": {"HSE06": 8.53, "DD-PBE0": 8.43, "r²SCAN": 8.38, "PBEsol": 8.05, "PBEsol on the mesh": 8.09}, "η_in_HSE06": 0.72}, {"nucleus": "¹³C", "count": 1, "role": "the one with the most spin in HSE06", "place_Å": "0.00 0.18 1.38", "neighbours": "1 O at 1.40 Å and 3 Si at 1.84 to 2.22 Å", "spin_on_each_atom": {"HSE06": 0.623, "DD-PBE0": 0.602, "r²SCAN": 0.62, "PBEsol": 0.546, "PBEsol on the mesh": 0.543}, "spin_in_its_sphere_in_HSE06": {"s": 0.027, "p": 0.351}, "isotropic_a_MHz": {"HSE06": 110, "DD-PBE0": 101, "r²SCAN": 163, "PBEsol": 84.7, "PBEsol on the mesh": 82.5}, "core's_part_of_a_in_HSE06_MHz": -74.5, "axial_b_MHz": {"HSE06": 65.3, "DD-PBE0": 63.7, "r²SCAN": 67.5, "PBEsol": 57.0, "PBEsol on the mesh": 56.7}, "principal_values_in_HSE06_MHz": [241, 46.8, 43.3], "axis_of_b_in_HSE06": "0.00 0.74 0.67"}, {"nucleus": "¹³C", "count": 1, "place_Å": "0.00 2.17 3.33", "from_the_nearest_atom_with_the_most_spin_Å": 2.79, "neighbours": "4 Si at 1.89 to 1.91 Å", "spin_on_each_atom": {"HSE06": 0.088, "DD-PBE0": 0.089, "r²SCAN": 0.089, "PBEsol": 0.095, "PBEsol on the mesh": 0.095}, "spin_in_its_sphere_in_HSE06": {"s": 0.01, "p": 0.046}, "isotropic_a_MHz": {"HSE06": 62.9, "DD-PBE0": 61.5, "r²SCAN": 68.7, "PBEsol": 60.2, "PBEsol on the mesh": 59.1}, "core's_part_of_a_in_HSE06_MHz": -8.1, "axial_b_MHz": {"HSE06": 8.47, "DD-PBE0": 8.62, "r²SCAN": 8.78, "PBEsol": 8.9, "PBEsol on the mesh": 8.97}, "principal_values_in_HSE06_MHz": [79.8, 54.5, 54.3], "axis_of_b_in_HSE06": "0.00 0.51 0.86"}, {"nucleus": "²⁹Si", "count": 1, "place_Å": "0.00 0.41 -1.33", "from_the_nearest_atom_with_the_most_spin_Å": 2.72, "neighbours": "1 O at 1.75 Å, 1 F at 1.80 Å and 3 C at 1.89 Å", "spin_on_each_atom": {"HSE06": 0.018, "DD-PBE0": 0.019, "r²SCAN": 0.019, "PBEsol": 0.02, "PBEsol on the mesh": 0.02}, "spin_in_its_sphere_in_HSE06": {"s": 0.005, "p": 0.011, "d": 0.004}, "isotropic_a_MHz": {"HSE06": -39.8, "DD-PBE0": -41.5, "r²SCAN": -42.8, "PBEsol": -45.1, "PBEsol on the mesh": -45.2}, "axial_b_MHz": {"HSE06": -4.58, "DD-PBE0": -4.61, "r²SCAN": -4.61, "PBEsol": -4.54, "PBEsol on the mesh": -4.7}, "principal_values_in_HSE06_MHz": [-49.0, -35.5, -35.0], "axis_of_b_in_HSE06": "0.00 0.13 0.99"}, {"nucleus": "²⁹Si", "count": 1, "place_Å": "0.00 3.97 3.98", "from_the_nearest_atom_with_the_most_spin_Å": 4.6, "neighbours": "4 C at 1.88 to 1.91 Å", "spin_on_each_atom": {"HSE06": 0.024, "DD-PBE0": 0.025, "r²SCAN": 0.025, "PBEsol": 0.027, "PBEsol on the mesh": 0.027}, "spin_in_its_sphere_in_HSE06": {"s": 0.003, "p": 0.013, "d": 0.002}, "isotropic_a_MHz": {"HSE06": -26.4, "DD-PBE0": -26.7, "r²SCAN": -30.0, "PBEsol": -27.6, "PBEsol on the mesh": -29.7}, "axial_b_MHz": {"HSE06": -4.7, "DD-PBE0": -4.82, "r²SCAN": -4.86, "PBEsol": -5.08, "PBEsol on the mesh": -5.03}, "principal_values_in_HSE06_MHz": [-35.8, -22.1, -21.4], "axis_of_b_in_HSE06": "0.00 0.96 0.29"}, {"nucleus": "²⁹Si", "count": 1, "place_Å": "0.00 2.40 1.45", "from_the_nearest_atom_with_the_most_spin_Å": 2.22, "neighbours": "1 O at 1.76 Å and 4 C at 1.83 to 2.22 Å", "spin_on_each_atom": {"HSE06": 0.022, "DD-PBE0": 0.024, "r²SCAN": 0.019, "PBEsol": 0.029, "PBEsol on the mesh": 0.03}, "spin_in_its_sphere_in_HSE06": {"s": -0.003, "p": -0.005, "d": 0.016}, "isotropic_a_MHz": {"HSE06": 23.5, "DD-PBE0": 19.5, "r²SCAN": 23.4, "PBEsol": 8.34, "PBEsol on the mesh": 9.01}, "axial_b_MHz": {"HSE06": -1.83, "DD-PBE0": -1.8, "r²SCAN": -1.98, "PBEsol": -1.66, "PBEsol on the mesh": -1.77}, "principal_values_in_HSE06_MHz": [27.0, 23.7, 19.9]}, {"nucleus": "²⁹Si", "count": 2, "place_Å": "-1.66 -0.61 1.61", "from_the_nearest_atom_with_the_most_spin_Å": 1.85, "neighbours": "4 C at 1.85 to 1.89 Å", "spin_on_each_atom": {"HSE06": 0.009, "DD-PBE0": 0.01, "r²SCAN": 0.006, "PBEsol": 0.012, "PBEsol on the mesh": 0.012}, "spin_in_its_sphere_in_HSE06": {"s": -0.001, "p": -0.005, "d": 0.008}, "isotropic_a_MHz": {"HSE06": 10.3, "DD-PBE0": 8.22, "r²SCAN": 11.7, "PBEsol": 5.14, "PBEsol on the mesh": 5.41}, "axial_b_MHz": {"HSE06": -1.06, "DD-PBE0": -1.04, "r²SCAN": -1.0, "PBEsol": -0.95, "PBEsol on the mesh": -0.98}, "principal_values_in_HSE06_MHz": [12.2, 10.5, 8.19]}], "agreement_between_methods": {"about": "Each is against HSE06. The overlap is 1 − Σ|s − s′|/Σ(|s| + |s′|) over all atoms, and is 1 where their spins are the same. The counts and the mean are over the shells above that have a principal value of 5 MHz or more in HSE06, and the mean is of the changes' sizes, in the principal value whose axis lies nearest to that of HSE06's largest.", "DD-PBE0": {"overlap_of_the_atoms'_spins": 0.98, "shells_with_the_same_sign_of_a": "8 of 8", "same_strongest_shell": true, "mean_change_in_the_largest_principal_value_percent": 7}, "r²SCAN": {"overlap_of_the_atoms'_spins": 0.99, "shells_with_the_same_sign_of_a": "8 of 8", "same_strongest_shell": true, "mean_change_in_the_largest_principal_value_percent": 10}, "PBEsol": {"overlap_of_the_atoms'_spins": 0.92, "shells_with_the_same_sign_of_a": "8 of 8", "same_strongest_shell": true, "mean_change_in_the_largest_principal_value_percent": 21}}, "host_crystal": {"space_group": "P6_3mc", "primitive_cell_Å": ["3.0779 0.0000 0.0000", "-1.5390 2.6655 0.0000", "0.0000 0.0000 10.0772"], "supercell_matrix": [[0, 4, 0], [2, -1, -1], [-5, -2, 0]], "nearest_image_Å": 12.3}, "run_times": ["a rough start in PBEsol or PBEsol+U, an HSE06 relaxation, and the couplings in HSE06 and then in the three other methods, and in PBEsol on a mesh, in VASP (162 atoms): 4,983 s on 16 vCPUs (AMD EPYC)."]}